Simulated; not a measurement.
{"formula": "Pt4GeSi", "space_group": "P4/mmm", "property": "electric field gradients and quadrupole couplings", "method": {"name": "r²SCAN", "program": "dft", "known_error": "These runs use's own PAW data, which differ from the ground state's."}, "notes": ["The gradients are for atoms at rest. Vzz is the tensor's principal value of largest size. A coupling is the size of eQVzz/h, for the isotope's tabulated quadrupole moment Q (Stone, IAEA, INDC(NDS)-0833, 2021).", "Spin–orbit coupling is left out, which can move the gradients at and beside Pt. In our tests it moved some heavy elements' by next to nothing, and Bi's in Bi₂Se₃ by over half.", "We haven't compared a gradient at Pt with measurement, so the known error doesn't cover it."], "caution": "Some of these results are doubtful; see the notes after them.", "values": {"sites": {"Pt": {"Vzz_1e21_V_per_m2": 12.7, "asymmetry": 0.16, "Vzz_axis": "along c"}, "Ge": {"Vzz_1e21_V_per_m2": -2.55, "asymmetry": 0.0, "isotope": "73Ge", "quadrupole_coupling_size_MHz": 12.1, "highest_NQR_line_MHz": 2.01}, "Si": {"Vzz_1e21_V_per_m2": -0.93, "asymmetry": 0.0}}}, "structure": {"cell": {"a": 3.953, "c": 6.161}, "sites": [["Pt", "4i", 0, 0.5, 0.2607], ["Ge", "1a", 0, 0, 0], ["Si", "1d", 0.5, 0.5, 0.5]], "relaxed_in": "r²SCAN", "starting_structure": "a calculated one from the Alexandria database"}, "ground_state": {"method": "r²SCAN", "program": "dft", "energy_above_hull_meV_per_atom": 0, "magnetic_order": "none"}, "notes_on_the_results": {"notes": ["By Löwdin's projections in the DFT code, Pt's d orbitals hold 9.01 electrons, and dxy + dx²−y² − (dxz + dyz)/2 − dz² is −0.05, with z along the axis of Vzz. These counts move charge from anions to cations, so they compare only between sites with like neighbours, and to about 0.03 electron. A positive imbalance makes Vzz more positive, but uneven p orbitals, which aren't counted, often outweigh it.", "The gradient at Pt is what is left of large parts that cancel.", "At Ge and Si, a coarser mesh of k-points may change the gradient by up to a quarter, or by 0.04 × 10²¹ V/m² where it is small."]}, "run_times": {"this_property": ["r²SCAN single point with electric field gradients (6 atoms, 4,050 k-points): 1.8 min on 4 vCPUs (Intel Xeon).", "r²SCAN single point with electric field gradients on a coarser k-mesh as a check (6 atoms, 1,792 k-points): 33 s on 4 vCPUs (Intel Xeon).", "r²SCAN single point (6 atoms, 968 k-points): 16 s on 4 vCPUs (AMD EPYC).", "Together these used 10 vCPU-minutes."]}}